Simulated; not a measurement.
{"formula": "C11H12ClNO4S", "space_group": "P-1", "property": "spin–orbit splittings at the band edges", "method": {"name": "r²SCAN with spin–orbit coupling", "program": "dft", "known_error": "In our tests on 11 semiconductors with no atom heavier than tellurium, r²SCAN's split-off energies were typically 5% under the measured ones (in Carrier and Wei, arXiv:cond-mat/0403409), while its gaps are usually too narrow, and its spin splittings have had only one test against measurement (Sakano et al., arXiv:1205.3005)."}, "notes": ["The bands, and so the gap, were made self-consistent with spin–orbit coupling, with no atom moved.", "The crystal has an inversion, which with time reversal keeps every level twofold, so no band's spins are split.", "Coordinates of k are in the reciprocal axes of the conventional cell.", "The remaining notes are on the crystal's structure and ground state.", "In a crystal of molecules, the gap in r²SCAN+rVV10 was typically 35 to 45% narrower than by G₀W₀ in our tests."], "values": {"r²SCAN_gap_without_the_coupling_eV": 2.99, "r²SCAN_gap_with_the_coupling_eV": 2.99, "valence_top_at": "zone-boundary point k = (0.5, 0.5, 0)", "conduction_bottom_at": "zone-boundary point k = (0.5, 0, 0.5)", "valence_spin_splitting_meV": 0, "valence_spin_splitting_coefficient_α_eV_Å": 0, "conduction_spin_splitting_meV": 0, "conduction_spin_splitting_coefficient_α_eV_Å": 0}, "structure": {"cell": {"a": 7.563, "b": 7.689, "c": 9.972, "alpha": 88.41, "beta": 85.47, "gamma": 84.14}, "sites": [["C", "2i", 0.0139, 0.2361, 0.487], ["C", "2i", 0.0382, 0.173, 0.3487], ["C", "2i", 0.0834, 0.2833, 0.7125], ["C", "2i", 0.0892, 0.6271, 0.2592], ["C", "2i", 0.1361, 0.2187, 0.5856], ["C", "2i", 0.1416, 0.7862, 0.8563], ["C", "2i", 0.1562, 0.6841, 0.4806], ["C", "2i", 0.1972, 0.1013, 0.296], ["C", "2i", 0.212, 0.6133, 0.3557], ["C", "2i", 0.2971, 0.4886, 0.0967], ["C", "2i", 0.3584, 0.1762, 0.7967], ["H", "2i", 0.0556, 0.6936, 0.9045], ["H", "2i", 0.1115, 0.9137, 0.902], ["H", "2i", 0.2686, 0.1535, 0.5643], ["H", "2i", 0.2798, 0.7386, 0.8708], ["H", "2i", 0.2939, 0.4463, -0.0062], ["H", "2i", 0.3133, 0.0927, 0.3533], ["H", "2i", 0.335, 0.3766, 0.1621], ["H", "2i", 0.3456, 0.5497, 0.3362], ["H", "2i", 0.3521, 0.0431, 0.7633], ["H", "2i", 0.3921, 0.5859, 0.1024], ["H", "2i", 0.4142, 0.1725, 0.8939], ["H", "2i", 0.4404, 0.2454, 0.7223], ["O", "2i", 0.1207, 0.5636, 0.134], ["O", "2i", 0.1845, 0.2663, 0.8179], ["O", "2i", 0.3652, 0.5483, 0.6717], ["O", "2i", 0.4186, 0.8328, 0.5718], ["N", "2i", 0.1227, 0.8003, 0.7117], ["S", "2i", 0.2914, 0.7086, 0.6095], ["Cl", "2i", 0.2399, 0.0151, 0.1374]], "relaxed_in": "r²SCAN+rVV10", "starting_structure": "a measured one from the Crystallography Open Database"}, "ground_state": {"method": "r²SCAN+rVV10", "program": "dft", "energy_above_hull_meV_per_atom": 327, "magnetic_order": "none"}, "notes_on_the_results": {"notes": ["Without the coupling, neither edge is a threefold level that lies clear of the other bands, so no split-off energy is given."]}, "run_times": {"this_property": ["r²SCAN single point, 2 runs (60 atoms): 7 s (18 k-points) and 10 s (72 k-points) on 16 vCPUs (AMD EPYC).", "r²SCAN single point with band energies, 2 runs (60 atoms, 18 k-points): 10 s (bands at 30 k-points) and 34 s (bands at 80 k-points) on 16 vCPUs.", "r²SCAN+SOC single point with band energies (60 atoms, 18 k-points, with a search for the band edges over many further k-points): 20 s on 16 vCPUs (AMD EPYC).", "Together these used 22 vCPU-minutes."]}}